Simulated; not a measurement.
{"formula": "Pd4Pt5Sn4", "space_group": "I4/m", "property": "electric field gradients and quadrupole couplings", "method": {"name": "r²SCAN", "program": "our DFT code", "known_error": "These runs use's own PAW data, which differ from the ground state's."}, "notes": ["The gradients are for atoms at rest. Vzz is the tensor's principal value of largest size. A coupling is the size of eQVzz/h, for the isotope's tabulated quadrupole moment Q (Stone, IAEA, INDC(NDS)-0833, 2021). A site's number counts its element's sites in the structure's order.", "Spin–orbit coupling is left out, which can move the gradients at and beside Pt and Sn. In our tests it moved some heavy elements' by next to nothing, and Bi's in Bi₂Se₃ by over half."], "caution": "Some of these results are doubtful; see the notes after them.", "values": {"sites": {"Pd": {"Vzz_1e21_V_per_m2": 3.55, "asymmetry": 0.47, "isotope": "105Pd", "quadrupole_coupling_size_MHz": 56.7, "highest_NQR_line_MHz": 16.3}, "Pt1": {"Vzz_1e21_V_per_m2": -8.16, "asymmetry": 0.0, "Vzz_axis": "along c"}, "Pt2": {"Vzz_1e21_V_per_m2": -12.3, "asymmetry": 0.46, "Vzz_axis": "at right angles to c"}, "Sn": {"Vzz_1e21_V_per_m2": -9.54, "asymmetry": 0.93}}}, "structure": {"cell": {"a": 10.384, "c": 4.052}, "sites": [["Pd", "8h", 0.0886, 0.3908, 0], ["Pt", "2a", 0, 0, 0], ["Pt", "8h", 0.3127, 0.5756, 0], ["Sn", "8h", 0.1196, 0.7593, 0]], "relaxed_in": "r²SCAN", "starting_structure": "a calculated one from the Alexandria database"}, "ground_state": {"method": "r²SCAN", "program": "our DFT code", "energy_above_hull_meV_per_atom": 88, "magnetic_order": "none"}, "notes_on_the_results": {"notes": ["By Löwdin's projections in our DFT code, Pt1's d orbitals hold 9.09 electrons, and dxy + dx²−y² − (dxz + dyz)/2 − dz² is −0.03, with z along the axis of Vzz; Pt2's d orbitals hold 9.12 electrons, and dxy + dx²−y² − (dxz + dyz)/2 − dz² is −0.04, with z along the axis of Vzz. These counts move charge from anions to cations, so they compare only between sites with like neighbours, and to about 0.03 electron. A positive imbalance makes Vzz more positive, but uneven p orbitals, which aren't counted, often outweigh it.", "The gradient at Pd, Pt1 and Pt2 is what is left of large parts that cancel. In our repeats of gradients over 0.3 × 10²¹ V/m² that passed our other checks, our DFT code's and VASP's sizes differed by over a quarter at 3 of 36 sites of Pd.", "At Pd and Sn, a coarser mesh of k-points may change the gradient by up to a quarter, or by 0.04 × 10²¹ V/m² where it is small.", "We haven't compared a gradient at Pt1 and Pt2 with measurement, so the known error doesn't cover it.", "Where the asymmetry is near 1, Vzz's sign and axis say little."]}, "run_times": {"this_property": ["Our DFT code, r²SCAN single point with electric field gradients (13 atoms, 1,029 k-points): 58 s on 4 vCPUs (Intel Xeon).", "Our DFT code, r²SCAN single point with electric field gradients on a coarser k-mesh as a check (13 atoms, 384 k-points): 66 s on 4 vCPUs (Intel Xeon).", "Our DFT code, r²SCAN single point (13 atoms, 384 k-points): 19 s on 16 vCPUs (Intel Xeon).", "Together these used 13 vCPU-minutes."]}}